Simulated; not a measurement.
{"formula": "MgCdSeS", "space_group": "P3m1", "property": "infrared spectrum", "method": {"name": "r²SCAN+rVV10, from the harmonic vibrations at Γ and the Born charges, with the response to a field in r²SCAN", "program": "dft", "known_error": "In our tests of r²SCAN on 200 measured infrared and Raman lines of 41 crystals, half of the frequencies were within 1.6% and nine in ten within 7%, soft ones worst, but no intensity was compared with a measurement."}, "notes": ["By symmetry, the optical modes are 3A1 + 3E, seen in both Raman and infrared spectra.", "Only a few kinds of bond are examined in naming a mode's motion, so it may also stretch others.", "The lines are at their harmonic, transverse frequencies. Stability away from Γ wasn't calculated. Intensities are areas, averaged over directions and for a mole of the formula as it's written. A relative one has the largest as 100. Brackets give the direction of the field that is absorbed. Only the main shares of the kinetic energy are given.", "The remaining notes are on the crystal's structure and ground state.", "The gap in r²SCAN+rVV10 is typically 20 to 30% too narrow, by our tests."], "caution": "Some of these results are doubtful; see the notes after them.", "structure": {"cell": {"a": 4.176, "c": 6.747}, "sites": [["Mg", "1a", 0, 0, 0], ["Cd", "1b", "1/3", "2/3", 0.4843], ["Se", "1b", "1/3", "2/3", 0.876], ["S", "1a", 0, 0, 0.3619]], "relaxed_in": "r²SCAN+rVV10", "starting_structure": "a calculated one from the Open Quantum Materials Database"}, "values": {"infrared_active_lines": 6, "strongest_line_cm-1": 286, "its_intensity_km_per_mol": 397, "total_intensity_km_per_mol": 1123, "highest_polar_longitudinal_frequency_cm-1": 385, "lines": [{"frequency_cm-1": 49, "symmetry": "E (⊥ c)", "relative_intensity": 0, "raman_active": true, "kinetic_energy": "Se 45%, Cd 36%"}, {"frequency_cm-1": 164, "symmetry": "A1 (∥ c)", "relative_intensity": 22, "raman_active": true, "kinetic_energy": "Cd 54%, Se 30%"}, {"frequency_cm-1": 212, "symmetry": "A1 (∥ c)", "relative_intensity": 3, "raman_active": true, "kinetic_energy": "Se 39%, S 37%, Mg 25%"}, {"frequency_cm-1": 237, "symmetry": "E (⊥ c)", "relative_intensity": 82, "raman_active": true, "kinetic_energy": "S 81%, Cd 19%", "motion": "stretches Cd–S"}, {"frequency_cm-1": 286, "symmetry": "E (⊥ c)", "relative_intensity": 100, "raman_active": true, "kinetic_energy": "Mg 77%, Se 23%"}, {"frequency_cm-1": 339, "symmetry": "A1 (∥ c)", "relative_intensity": 76, "raman_active": true, "kinetic_energy": "Mg 60%, S 40%", "motion": "stretches Mg–S"}]}, "ground_state": {"method": "r²SCAN+rVV10", "program": "dft", "energy_above_hull_meV_per_atom": 79, "magnetic_order": "none"}, "notes_on_the_results": {"notes": ["The second strongest line, at 237 cm⁻¹, is 82% as strong as the strongest, so a small error could make them change places.", "The Born charges, as means over directions and each element's atoms, are 1.91 for Mg, 2.15 for Cd, −1.87 for Se and −2.19 for S."]}, "run_times": {"this_property": ["r²SCAN+rVV10 finite-difference Γ-point phonons with their ground state (4 atoms, 196 k-points): 15 s on 16 vCPUs (Intel Xeon).", "r²SCAN DFPT permittivity and Born charges with their ground state (4 atoms, 196 k-points, further k-points of its own for the field's response): 26 s on 4 vCPUs (Intel Xeon).", "Together these used 5.7 vCPU-minutes."]}}